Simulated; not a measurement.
{"formula": "KInCl3", "space_group": "P-3", "property": "Bader charges", "method": {"name": "r²SCAN+rVV10, with Bader's analysis of the density", "program": "our DFT code", "known_error": "In our tests on over 100 crystals, our DFT code's and VASP's mean charges of an element differed by 0.01 e in the median, and by about 0.3 e at most, in perchlorates, where our DFT code's match a calculation with all the electrons."}, "notes": ["A Bader charge is not an oxidation state: in a salt it's usually smaller, and in an alloy it also counts how the atoms share the space.", "Our own script averages the atoms' charges, and gives any maximum of the density on a bond between two like atoms of a non-metal or metalloid to those atoms.", "The remaining notes are on the crystal's structure and ground state.", "The gap of a halide in r²SCAN+rVV10 is typically 25 to 35% too narrow, by our tests."], "structure": {"cell": {"a": 7.993, "c": 10.461}, "sites": [["K", "2c", 0, 0, 0.2441], ["K", "2d", "1/3", "2/3", 0.3738], ["In", "2d", "1/3", "2/3", -0.0007], ["In", "2d", "1/3", "2/3", 0.7413], ["Cl", "6g", 0.0892, 0.3907, 0.1249], ["Cl", "6g", 0.0958, 0.3842, 0.6196]], "relaxed_in": "r²SCAN+rVV10", "starting_structure": "a calculated one from the Open Quantum Materials Database"}, "values": {"mean_charges_e": {"K": 0.87, "In": 1.21, "Cl": -0.7}, "mean_basin_volumes_Å3": {"K": 21.4, "In": 19.7, "Cl": 33.7}}, "ground_state": {"method": "r²SCAN+rVV10", "program": "our DFT code", "energy_above_hull_meV_per_atom": 0, "magnetic_order": "none"}, "run_times": {"this_property": ["Our DFT code, r²SCAN+rVV10 single point with Bader charges (20 atoms, 81 k-points): 22 s on 16 vCPUs (Intel Xeon)."]}}